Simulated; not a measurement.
{"film": "amorphous In–Ga–Zn oxide (In:Ga:Zn = 1:3:2)", "defect": "one added H", "method": "Plane-wave PAW DFT in VASP 6.6.1, with the potentials In_d, Ga_d_GW, Zn, O and H, at 450 eV, in a periodic amorphous cell of about 72 metal atoms, made self-consistent at the one k-point (¼, ¼, ¼). Each run begins with a rough one in PBEsol, which in a charged cell gives a BRMIX warning, as it starts from neutral atoms. Every run is a single point at a structure that r²SCAN relaxed in our DFT code, in a cell that a learned potential had quenched. A defect's structure is a minimum from a search about one site. It needn't be the lowest there, nor its charge the stable one. The cell has one defect for about 100 O, and a uniform background cancels any charge. Its O are matched to the perfect film's by the least movement, which also names any vacant site, and a distance from the defect is from the nearest of that site and its H. r²SCAN and LAK are meta-GGAs, and HSE06 is a screened hybrid. A quadrupole coupling, as NMR sees it, is C_Q = eQV_zz/h, where V_zz is the largest principal value in size of the electric field gradient at the nucleus, with the atoms at rest and no spin. η is that tensor's asymmetry, from 0 to 1, and near 1 the sign of C_Q means little. Q is 2.85783 for ²H, −25.58 for ¹⁷O, 772 for ¹¹⁵In, 107 for ⁷¹Ga and 122 for ⁶⁷Zn, in mb (Pyykkö, Mol. Phys. 116, 1328, 2018), the last good to 8%. The cores are frozen, so their polarisation is left out. The atoms described are any H, any hydroxyl's O, the nearest metal to any H on metal and, where electrons are trapped, the nearby metal or pair of metals whose spheres gain most s electrons in r²SCAN. Beside an H, those must also match the metals that hold the electrons in our DFT code. If that leaves no O or no metal, the most changed one is added, which is that within 4 Å whose 1s level the defect moves most, up or down. In, Ga and Zn count as bonded to O within 2.65, 2.35 and 2.5 Å, and to H within 2.45, 2.2 and 2.25, and H to O within 1.3.", "film's_making": "The film is modelled by 8 cubic, periodic and stoichiometric cells of 168 atoms, with no surface and no hydrogen of their own. A learned potential cooled each from a melt, at 10 K/ps from 1,900 to 700 K, at no pressure. r²SCAN relaxed the cells to zero pressure, though a cube keeps a shear stress of about 1 GPa, and aged them: it put a vacancy (neutral, and +2) or a proton at each O, or a hydride beside each metal atom, relaxed, undid that and relaxed again, and kept any form that was over 0.04 eV lower with no O–O or metal–metal bond. A wider search can still find lower ones. A sputtered or ALD film isn't made so, and its structure may differ.", "known_errors": "Against PySCF's r²SCAN with all electrons in 11 small molecules, the gradients at In, Ga and Zn were on average 10 to 12% too small with the usual potentials, and 2 to 4% with semicore ones, which free the next s and p shells. With either they were about 4% too small at O, and 3% too large at H. In four cells of amorphous InGaZnO₄, semicore potentials raised In's by 10%, Ga's by 9% and Zn's by 4%. No value here is corrected for that. In five defects' cells with the usual potentials, a cutoff of 600 eV or four k-points moved an element's in r²SCAN by under 1% on average. No larger cell was tried, and no second code has repeated a film.", "lab_check": "Against seven measured couplings of Zn, Ga and O in crystalline oxides and hydroxides, r²SCAN's median miss was 20%, which misses our bar of 15%, LAK's 20% and HSE06's 18%. r²SCAN's were 20 to 26% too small at three Ga, 43% at the one Zn, and up to 17% too large at three O. With semicore potentials, which we tried afterwards, its median miss was 18%. We found none at In or H, or in a film.", "series": "Quadrupole couplings: added H atoms in amorphous In–Ga–Zn oxide (In:Ga:Zn = 1:3:2)", "cell": {"name": "cell 3, site 72", "atoms_with_no_defect": "In12 Ga36 Zn24 O96", "side_Å": 12.78, "film's_density_g/cm³": 5.48}, "charge": "+1", "hydrogen_is": "a hydroxyl", "atoms_within_4_Å_of_the_defect_or_described_below,_by_their_numbers_in_this_cell,_xyz_in_Å": "H 168: 0.00 0.00 0.00; O 144: 0.82 0.49 -0.16; O 161: -1.20 -0.34 -1.72; Zn 70: 0.03 2.40 0.17; In 8: 0.85 -0.52 -2.24; O 121: -0.97 -2.43 0.51; In 3: 2.61 -0.48 0.85; O 159: -2.04 1.97 0.27; Ga 24: -2.03 -1.82 -0.92; Zn 64: -0.44 -1.81 2.23; O 74: 1.36 -1.12 2.51; Ga 45: 0.71 0.76 2.95; Ga 22: -2.64 1.03 -1.35; O 165: 0.04 2.35 2.11; O 112: -1.05 -0.07 3.01; O 72: 2.68 -1.37 -1.16; Zn 63: -2.32 1.13 2.13; O 81: 0.42 -2.70 -1.98; O 80: 2.45 1.18 2.32; O 117: -3.46 -0.58 -0.80; O 104: -0.10 3.53 -1.42; O 75: 2.55 0.61 -2.93; O 99: 3.79 1.22 0.14", "nuclei": [{"nucleus": "²H of atom 168", "is": "a hydroxyl's H", "neighbours_(and_how_many_O_each_metal_has)": "nearest O at 0.971 and 2.12 Å; its O has Zn at 2.08 Å (5 O), In at 2.27 Å (6 O), In at 2.32 Å (6 O)", "C_Q_MHz": {"r²SCAN": 0.286, "LAK": 0.286, "HSE06": 0.288}, "η": {"r²SCAN": 0.04, "LAK": 0.04, "HSE06": 0.04}}, {"nucleus": "¹⁷O of atom 144", "is": "a hydroxyl's O", "neighbours_(and_how_many_O_each_metal_has)": "Zn at 2.08 Å (5 O), In at 2.27 Å (6 O), In at 2.32 Å (6 O); H at 0.971 Å", "from_the_defect_Å": 0.97, "in_the_perfect_film": "Zn at 1.93 Å (5 O), In at 2.10 Å (6 O), In at 2.12 Å (6 O)", "moved_from_there_Å": 0.14, "in_the_perfect_film_in_r²SCAN": {"C_Q_MHz": 4.9, "η": 0.03}, "C_Q_MHz": {"r²SCAN": -5.87, "LAK": -6.26, "HSE06": -5.84}, "η": {"r²SCAN": 0.31, "LAK": 0.28, "HSE06": 0.31}}, {"nucleus": "¹¹⁵In of atom 8", "is": "the most changed metal within 4 Å", "neighbours": "O at 2.12, 2.15, 2.16, 2.24, 2.29 and 2.32 Å; nearest metal Ga at 3.02 Å", "from_the_defect_Å": 2.46, "in_the_perfect_film": "O at 2.10, 2.17, 2.18, 2.23, 2.30 and 2.34 Å; nearest metal Ga at 3.06 Å", "moved_from_there_Å": 0.12, "in_the_perfect_film_in_r²SCAN": {"C_Q_MHz": 261, "η": 0.62}, "C_Q_MHz": {"r²SCAN": 177, "LAK": 174, "HSE06": 185}, "η": {"r²SCAN": 0.85, "LAK": 0.87, "HSE06": 0.87}}], "other_atoms_within_4_Å": {"columns": "the atom (and its neighbours), its distance from the defect in Å, C_Q in MHz in the perfect film in r²SCAN, the same here in r²SCAN, LAK and HSE06, and η here in r²SCAN", "rows": ["O 161 (InGa2) 2.12 3.15 4.34 4.04 4.56 0.28", "Zn 70 (5 O) 2.40 16.9 -23.2 -23.6 -23.9 0.51", "O 121 (Ga2Zn) 2.67 6.15 6.02 5.62 6.22 0.46", "In 3 (6 O) 2.79 112 -87 -87 -93 0.81", "O 159 (Ga2Zn2) 2.84 3.06 2.35 2.29 2.41 0.90", "Ga 24 (4 O) 2.87 28.1 32.9 33.1 33.8 0.50", "Zn 64 (4 O) 2.91 18.7 18.9 19.2 19.3 0.46", "O 74 (InGaZn2) 3.06 1.45 1.33 1.36 1.36 0.79", "Ga 45 (5 O) 3.12 -14.6 12.2 12.2 12.5 0.93", "Ga 22 (5 O) 3.14 23.3 19.4 -19.4 -20.0 1.00", "O 165 (Ga2Zn) 3.16 4.42 4.48 4.30 4.60 0.80", "O 112 (InGaZn2) 3.19 -2.04 -1.95 -1.87 -2.07 0.92", "O 72 (In3Ga) 3.23 -2.62 -2.63 -2.53 -2.72 0.61", "Zn 63 (4 O) 3.34 17.3 16.7 16.9 17.0 0.76", "O 81 (InGa2) 3.38 -2.76 -2.87 -2.74 -2.98 0.73", "O 80 (InGa2) 3.57 -4.11 -3.96 -3.78 -4.08 0.91", "O 117 (Ga3) 3.60 4.17 4.23 3.85 4.47 0.11", "O 104 (Ga2Zn) 3.81 4.82 4.77 4.35 5.01 0.76", "O 75 (In2GaZn) 3.94 3.14 -3.26 -3.05 -3.44 0.88", "O 99 (InGa2Zn) 3.99 -2.32 -2.19 -2.15 -2.19 0.58"]}, "run_times": ["r²SCAN ground state, with core levels and field gradients, in VASP, 2 runs (168 to 169 atoms): 745 to 757 s each on 16 vCPUs (AMD EPYC).", "LAK ground state, with core levels and field gradients, in VASP (169 atoms): 737 s on 16 vCPUs (Intel Xeon).", "HSE06 ground state, with core levels and field gradients, in VASP (169 atoms): 3,267 s on 16 vCPUs (Intel Xeon)."]}